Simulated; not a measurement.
{"formula": "Mg6Ag2Ga", "space_group": "Immm", "property": "Bader charges", "method": {"name": "r²SCAN, with Bader's analysis of the density", "program": "our DFT code", "known_error": "In our tests on over 100 crystals, our DFT code's and VASP's mean charges of an element differed by 0.01 e in the median, and by about 0.3 e at most, in perchlorates, where our DFT code's match a calculation with all the electrons."}, "notes": ["Sites are numbered by element in the order of the structure's list, and are given only where an element's atoms differ by 0.05 e or more.", "A Bader charge is not an oxidation state: in a salt it's usually smaller, and in an alloy it also counts how the atoms share the space.", "Our own script averages the atoms' charges, and gives any maximum of the density on a bond between two like atoms of a non-metal or metalloid to those atoms.", "Electrons between the atoms, as in an electride, count as an atom's unless the density has a maximum there."], "structure": {"cell": {"a": 8.404, "b": 8.987, "c": 9.755}, "sites": [["Mg", "8l", 0, 0.2111, 0.1634], ["Mg", "8m", 0.3103, 0, 0.2512], ["Mg", "8n", 0.3152, 0.2855, 0], ["Ag", "4e", 0.1705, 0, 0], ["Ag", "4i", 0, 0, 0.3591], ["Ga", "2b", 0, 0.5, 0.5], ["Ga", "2d", 0.5, 0, 0.5]], "relaxed_in": "r²SCAN", "starting_structure": "a calculated one from the Alexandria database"}, "values": {"mean_charges_e": {"Mg": 1.35, "Ag": -2.69, "Ga": -2.74}, "charges_of_unlike_sites_e": {"Mg1": 1.31, "Mg2": 1.34, "Mg3": 1.41, "Ag1": -2.57, "Ag2": -2.81, "Ga1": -1.71, "Ga2": -3.76}, "mean_basin_volumes_Å3": {"Mg": 9.2, "Ag": 41.5, "Ga": 46.2}}, "ground_state": {"method": "r²SCAN", "program": "our DFT code", "energy_above_hull_meV_per_atom": 55, "magnetic_order": "none"}, "run_times": {"this_property": ["Our DFT code, r²SCAN single point with Bader charges (18 atoms, 256 k-points): 29 s on 16 vCPUs (Intel Xeon)."]}}